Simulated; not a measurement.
{"series": "Ions by the loss of PhEt from Mo(PhEt)(CO)ₙ, in the gas", "what_changes": "the number of CO ligands, n", "about": "These values are gathered from the members' own records, and the series may have further members that aren't given here. A pair of members is compared in the methods that have both. The methods disagree on it if two put it in opposite orders, each by more than any stated margin, and it's otherwise too close to tell if one is within that margin. Signs are counted likewise. A percentage is null where the mean size is within the margin. Agreement between methods doesn't show that they're right.", "quantities": [{"quantity": "the threshold at 0 K of dissociative ionisation, in eV", "methods_and_checks": ["A threshold is the least energy that an electron has to bring for the parts at rest, with no barrier or resonance calculated, and a negative one means that the step gives out energy. Single points in PySCF, in a triple-zeta basis with diffuse functions (quadruple zeta for CCSD(T)), on ωB97X-D3(BJ) structures, with a shared spin–orbit shift and, unless the value is vertical, zero-point energy. A member may never have been made. Each ion has the lowest form that any start reached. Other isomers weren't searched for, and may lie lower. The check that follows covers only the members that are marked as within it. On 16 measured thresholds of dissociative ionisation (of halomethanes, three hydrides and three carbonyls), ωB97M-V is off by a mean of 0.25 eV (2.1%), which passes the limit of 3% that was set beforehand, as do its trends."], "members": [{"member": "e⁻ + Mo(PhEt) → Mo⁺ + PhEt + 2 e⁻", "note": "CCSD(T) is unsure, since its triples move it by 0.93 eV for this value.", "ωB97M-V": 8.14, "PBE0-D3(BJ)": 8.19, "r²SCAN-D4": 8.21, "B2GP-PLYP-D3(BJ)": 8.6, "CCSD(T)": 8.45}, {"member": "e⁻ + Mo(PhEt)(CO) → Mo(CO)⁺ + PhEt + 2 e⁻", "ωB97M-V": 8.93, "PBE0-D3(BJ)": 9.11, "r²SCAN-D4": 9.2, "B2GP-PLYP-D3(BJ)": 9.61}, {"member": "e⁻ + Mo(PhEt)(CO)2 → Mo(CO)2⁺ + PhEt + 2 e⁻", "note": "ωB97M-V lies 0.37 eV outside the other functionals' range for this value, so the main value is unsure. In smaller compounds of transition metals where it did so, CCSD(T) usually lay towards the others.", "ωB97M-V": 9.7, "PBE0-D3(BJ)": 10.07, "r²SCAN-D4": 10.26, "B2GP-PLYP-D3(BJ)": 10.55}, {"member": "e⁻ + Mo(PhEt)(CO)3 → Mo(CO)3⁺ + PhEt + 2 e⁻", "ωB97M-V": 10.51, "PBE0-D3(BJ)": 10.77, "r²SCAN-D4": 10.83, "B2GP-PLYP-D3(BJ)": 11.28}], "agreement": {"margin": 0.05, "all methods": {"on_each_member's_sign": {"agree": 4, "disagree": 0}, "on_each_pair's_order": {"agree": 6, "disagree": 0}}, "PBE0-D3(BJ) against ωB97M-V": {"on_each_member's_sign": {"agree": 4, "disagree": 0}, "on_each_pair's_order": {"agree": 6, "disagree": 0}, "mean_difference": 0.215, "mean_absolute_difference_as_percent_of_the_mean_size": 2.3, "mean_absolute_difference_in_changes_between_members_as_percent_of_their_mean_size": 13.2}, "r²SCAN-D4 against ωB97M-V": {"on_each_member's_sign": {"agree": 4, "disagree": 0}, "on_each_pair's_order": {"agree": 6, "disagree": 0}, "mean_difference": 0.305, "mean_absolute_difference_as_percent_of_the_mean_size": 3.3, "mean_absolute_difference_in_changes_between_members_as_percent_of_their_mean_size": 19.3}, "B2GP-PLYP-D3(BJ) against ωB97M-V": {"on_each_member's_sign": {"agree": 4, "disagree": 0}, "on_each_pair's_order": {"agree": 6, "disagree": 0}, "mean_difference": 0.69, "mean_absolute_difference_as_percent_of_the_mean_size": 7.4, "mean_absolute_difference_in_changes_between_members_as_percent_of_their_mean_size": 16.0}}}, {"quantity": "the threshold at 0 K of dissociative attachment, with the electron on what remains, in eV", "methods_and_checks": ["A threshold is the least energy that an electron has to bring for the parts at rest, with no barrier or resonance calculated, and a negative one means that the step gives out energy. Single points in PySCF, in a triple-zeta basis with diffuse functions (quadruple zeta for CCSD(T)), on ωB97X-D3(BJ) structures, with a shared spin–orbit shift and, unless the value is vertical, zero-point energy. A member may never have been made. Each ion has the lowest form that any start reached. Other isomers weren't searched for, and may lie lower. Thresholds of attachment aren't checked against measurements."], "members": [{"member": "e⁻ + Mo(PhEt) → Mo⁻ + PhEt", "note": "CCSD(T) is unsure, since its triples move it by 0.66 eV for this value.", "ωB97M-V": 0.61, "PBE0-D3(BJ)": 0.64, "r²SCAN-D4": 0.41, "B2GP-PLYP-D3(BJ)": 1.07, "CCSD(T)": 0.67}, {"member": "e⁻ + Mo(PhEt)(CO) → Mo(CO)⁻ + PhEt", "note": "The methods disagree on the spin of Mo(CO)⁻: the doublet is lower in B2GP-PLYP-D3(BJ), by up to 0.11 eV. The relaxed Mo(CO)⁻ is taken as the quartet in every method. The double hybrid lies 0.69 eV outside the other functionals' range for this value. Either side may be wrong, as where one determinant describes a species badly. Its own record has more doubts.", "ωB97M-V": 1.93, "PBE0-D3(BJ)": 1.9, "r²SCAN-D4": 1.81, "B2GP-PLYP-D3(BJ)": 2.62}, {"member": "e⁻ + Mo(PhEt)(CO)2 → Mo(CO)2⁻ + PhEt", "ωB97M-V": 1.99, "PBE0-D3(BJ)": 1.73, "r²SCAN-D4": 1.55, "B2GP-PLYP-D3(BJ)": 2.08}, {"member": "e⁻ + Mo(PhEt)(CO)3 → Mo(CO)3⁻ + PhEt", "ωB97M-V": 1.72, "PBE0-D3(BJ)": 1.41, "r²SCAN-D4": 1.27, "B2GP-PLYP-D3(BJ)": 1.7}], "agreement": {"margin": 0.05, "all methods": {"on_each_member's_sign": {"agree": 4, "disagree": 0}, "on_each_pair's_order": {"agree": 5, "disagree": 1}}, "PBE0-D3(BJ) against ωB97M-V": {"on_each_member's_sign": {"agree": 4, "disagree": 0}, "on_each_pair's_order": {"agree": 5, "disagree": 1}, "mean_difference": -0.143, "mean_absolute_difference_as_percent_of_the_mean_size": 10.1, "mean_absolute_difference_in_changes_between_members_as_percent_of_their_mean_size": 28.7}, "r²SCAN-D4 against ωB97M-V": {"on_each_member's_sign": {"agree": 4, "disagree": 0}, "on_each_pair's_order": {"agree": 5, "disagree": 1}, "mean_difference": -0.302, "mean_absolute_difference_as_percent_of_the_mean_size": 19.4, "mean_absolute_difference_in_changes_between_members_as_percent_of_their_mean_size": 28.3}, "B2GP-PLYP-D3(BJ) against ωB97M-V": {"on_each_member's_sign": {"agree": 4, "disagree": 0}, "on_each_pair's_order": {"agree": 5, "disagree": 1}, "mean_difference": 0.305, "mean_absolute_difference_as_percent_of_the_mean_size": 20.2, "mean_absolute_difference_in_changes_between_members_as_percent_of_their_mean_size": 57.5}}}]}